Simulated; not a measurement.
{"formula": "UO3", "space_group": "Pm-3m", "property": "refractive index and optical absorption", "method": {"name": "r²SCAN with spin–orbit coupling, by independent particles, with the shift that would give HSE06's gap without the coupling, and without excitons, local fields or phonons", "program": "dft", "known_error": "In our tests it missed 15 measured gaps of compounds of Tl, Pb or Bi by 0.4 eV on average, mostly too low, and eight refractive indices were 4% too high."}, "notes": ["Each transition is smeared by 0.1 eV, which limits how well an onset is placed.", "The remaining notes are on the crystal's structure and ground state.", "A real form can lie above another if it is made at high pressure or temperature. DFT can also misrank two forms, as r²SCAN puts rutile above anatase, and hcp Co above bcc.", "Where empty 5f levels set the gap, that in r²SCAN can be far narrower than a hybrid functional's, and we haven't tested it against measurement.", "With spin–orbit coupling a gap in r²SCAN is usually too narrow, so it needn't be nearer the real one than the gap without."], "caution": "Some of these results are doubtful; see the notes after them.", "values": {"refractive_index_at_long_wavelengths": 2.18, "electronic_permittivity": 4.74, "refractive_index_at_589_nm": 2.28, "abbe_number": null, "onset_of_direct_absorption_at_1_per_μm_eV": 3.46, "onset_above_band_gap_eV": 1.06, "onset_of_direct_absorption_at_10_per_μm_eV": 3.76, "direct_absorption_at_589_nm_per_μm": 0, "efficiency_of_an_ideal_solar_cell_0.5_μm_thick_by_direct_absorption_percent": 1.3}, "structure": {"cell": {"a": 4.14}, "sites": [["U", "1a", 0, 0, 0], ["O", "3d", 0.5, 0, 0]], "relaxed_in": "r²SCAN", "starting_structure": "a measured one from the Crystallography Open Database"}, "ground_state": {"method": "r²SCAN", "program": "dft", "energy_above_hull_meV_per_atom": 19, "magnetic_order": "none"}, "notes_on_the_results": {"notes": ["Every transition is moved up by 1.58 eV, which without the coupling would make the least direct gap 3.60 eV, as in HSE06. The coupling narrows r²SCAN's least direct gap by 0.52 eV, to 1.50 eV, which the shift makes 3.08 eV. It narrows r²SCAN's band gap by 0.85 eV, and the same change turns the 3.24 eV in HSE06 into 2.40 eV.", "Direct absorption that is under 1 per μm, but can still matter in a thick piece, begins at the least direct gap of 3.08 eV.", "Up to 10 eV, the mean ε₂, smoothed, has 6 peaks, of which the lowest in energy and the most prominent are 3.5 at 4.1 eV, 6.2 at 5.0 eV, 6.4 at 6.4 eV and 4.2 at 9.2 eV.", "The index rises by 0.0882 from 656 to 486 nm, for an Abbe number of 14.5, which doesn't count, since with phonons the crystal would absorb some of that light across its indirect gap.", "Sunlight (AM1.5G) offers 7.5 mA/cm² above the band gap of 2.40 eV, of which a film 500 nm thick on a mirror, with no reflection at its front, absorbs 0.7 by direct transitions. With only the radiative loss of a perfect absorber with that gap, a film's efficiency would be 1.3%. With so indirect a gap a real film also absorbs with a phonon's help, as silicon does, and could be far more efficient. That is as uncertain as the absorption near the edge.", "Without the coupling, by the same functional and shift, absorption would reach 1 per μm at 3.93 eV, which is 0.69 eV above its band gap of 3.24 eV; the index at 589 nm would be 2.29; the Abbe number would be 15.6; a film's efficiency would be 0.1%.", "With an empty 5f shell, the real absorption can begin far under HSE06's gap. UO₃'s begins about 1 eV under it (Wei et al., Chem. Sci. 16, 6744, 2025), and uranyl salts absorb from 2.5 eV (Skrodzki et al., Sci. Rep. 8, 11629, 2018), though our HSE06 gives UO₂F₂ a gap of 5.0 eV. The shift exceeds the unshifted direct gap with the coupling, so the strength of the absorption near the edge is uncertain. r²SCAN misplaces the f levels of uranium, so the transitions from or to them are unreliable.", "The remaining notes are on the crystal's structure and ground state.", "The crystal lies 19 meV per atom above another structure of this formula, one from our own calculations in space group I4/mmm."]}, "run_times": {"this_property": ["r²SCAN single point (4 atoms, 128 k-points): 2 s on 4 vCPUs (AMD EPYC).", "HSE06 single point (4 atoms, 128 k-points): 7 s on 16 vCPUs (AMD EPYC).", "r²SCAN+SOC single point with band energies (4 atoms, 128 k-points, with a search for the band edges over many further k-points): 13 s on 4 vCPUs (AMD EPYC).", "r²SCAN+SOC single point with independent-particle optics (4 atoms, 500 k-points, 62,500-point k-mesh for the optics, 54 empty bands): 4.2 min on 16 vCPUs (AMD EPYC).", "r²SCAN single point with independent-particle optics (4 atoms, 500 k-points, 62,500-point k-mesh for the optics, 27 empty bands): 32 s on 16 vCPUs (AMD EPYC).", "r²SCAN single point with independent-particle optics (4 atoms, 256 k-points, 27 empty bands): 8 s on 4 vCPUs (AMD EPYC).", "Together these used 79 vCPU-minutes."]}}